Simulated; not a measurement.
{"material": "amorphous SiO₂/largely crystalline HfO₂ with an oxide layer of 50% La and 50% Mo", "family": "dipole layers between amorphous silica and largely crystalline hafnia", "design": {"dopant": "La", "codopant": "Mo", "share": 50}, "added_cations_1e14_per_cm2": {"La": 3.63, "Mo": 3.63}, "method": "Learned potentials made this structure. NEP89 quenched the two films, and PET-MAD relaxed them, and then, with every mass set to 25 u, melted the middle of the stack at 5000 K, held it at 3200 K for 4.5 ps, cooled it to 1400 K in 9 ps and then to 100 K, and relaxed it. r²SCAN at 500 eV (PAW, Γ point, dipole correction) then relaxed it for up to 12 steps, towards 0.12 eV/Å. Atoms tagged 0 stayed where the potentials put them, and those tagged 2 moved as one body. The undoped stacks' and crystalline oxides' values were calculated beforehand in the DFT code, with the same PAW files. A threshold shift is the vacuum step of a blank, which is the same stack with a layer of HfO₂, less this stack's.", "check_against_measurements": "This method missed its check: for six elements, differences between mean shifts were 0.32 V off, where 0.25 was allowed and predicting no change gives 0.44. That supports a large change's direction, and not its size. The other quantities are unchecked. No measured shift was compared for Mo.", "limits": "There is no silicon channel, gate metal or fixed charge, and the layer was put at the interface by hand. The potentials have no explicit long-range electrostatics. PET-MAD's energies favour large dipoles more than r²SCAN's do, so it probably exaggerates differences between layers. The slab's free faces can set its gap. The melt's height is fixed by an assumed volume for each oxide, which the added thickness mostly repeats.", "note": "This is one small glass. Its step scatters from glass to glass by 0.6 to 1.2 V, depending on the layer, so only the mean of many is a prediction. A state's shares are as the DFT code divides it among the atoms, and another division would give other shares.", "zero_of_the_shifts": "The blank only adds HfO₂ to HfO₂, which should shift nothing, yet its vacuum step lies 0.26 ± 0.05 V from that of the stack with no layer, for an unknown cause. So the zero of these shifts is unsure by about that much, and those from the blank were mostly more negative than the measured ones.", "threshold_shift_of_all_cells_V": {"mean": -0.446, "standard_error": 0.066, "cells": 127, "mean_from_the_stack_with_no_layer": -0.179}, "r2SCAN": {"vacuum_step_hafnia_less_silica_eV": -1.143, "slab_gap_eV": 2.433, "highest_filled_state_shares": {"O": 0.95, "Si": 0.0, "Hf": 0.04, "La": 0.01, "Mo": 0.0}, "lowest_empty_state_shares": {"O": 0.38, "Si": 0.01, "Hf": 0.03, "La": 0.02, "Mo": 0.57}, "threshold_shift_V": -0.028, "largest_force_left_eV_per_angstrom": 1.084, "dopants": {"La": {"effective_coordination_number": 5.8, "oxygen_bond_angstrom": 2.447, "share_of_its_oxygens_on_Si": 0.23, "share_of_its_oxygens_on_Hf": 0.65}, "Mo": {"effective_coordination_number": 4.34, "oxygen_bond_angstrom": 1.823, "share_of_its_oxygens_on_Si": 0.15, "share_of_its_oxygens_on_Hf": 0.65}}, "Si_O_Si_bridges": 45, "oxygens_on_one_Si": 6, "O_O_bonds": 0}, "structure_from_the_learned_potentials": {"cell_angstrom": [10.5, 10.5, 30.0], "elements": "O O O O O Si Si O O O O O O O Si O O Si O O O Si Si Si Si O O Si O O O Si O Si O O O O O O O Si O O O Si O Si O O Si Si O O Si O Si O O Si Si O O O Si O Si O O Si O Si Hf Hf Hf Hf Hf O O O O Hf O O Hf O Hf Hf Hf O O O O Hf O Hf O O O O O O O O O O O O O O O Hf Hf O Hf O Hf O O O Hf O Hf O O O O Hf O Hf O Hf Hf Hf O O O O O O O O O Hf La Mo O O O O O Mo O O O O O Mo O O O La Mo O O La O O La O", "tags": "11101111001111100001111010001011000001101101100001000001001011000110000121212121212221212211122211122221221121121221221211112211111121221221221111111111111111111111111111", "positions_angstrom": [[3.848, 1.258, 13.05], [2.662, 7.89, 10.607], [2.249, 4.672, 9.973], [6.349, 4.383, 5.716], [6.933, 9.024, 9.242], [3.128, 7.433, 12.092], [1.807, 3.698, 11.176], [4.744, 7.542, 12.325], [3.03, 7.819, 6.068], [0.044, 4.913, 8.446], [10.438, 0.319, 9.825], [8.137, 4.08, 11.88], [7.401, 7.882, 11.851], [6.031, 5.441, 11.643], [1.232, 0.69, 10.718], [4.617, 9.996, 6.237], [5.6, 1.878, 5.722], [1.66, 4.864, 8.503], [2.139, 3.711, 7.47], [1.485, 4.95, 14.658], [6.811, 6.651, 13.955], [6.608, 3.94, 11.366], [2.506, 8.972, 9.398], [7.954, 4.515, 5.98], [6.201, 6.832, 12.417], [3.749, 8.804, 8.417], [10.024, 2.492, 7.402], [2.183, 3.877, 5.85], [6.504, 3.303, 9.855], [4.959, 3.397, 7.796], [0.953, 0.256, 12.242], [9.474, 3.279, 11.449], [3.728, 3.622, 5.42], [8.817, 10.15, 6.116], [9.662, 0.844, 5.385], [1.021, 2.878, 5.254], [1.15, 9.013, 8.415], [5.704, 2.973, 12.296], [7.107, 6.712, 9.58], [2.187, 6.271, 7.908], [0.358, 4.097, 11.827], [4.272, 2.286, 11.922], [5.723, 0.973, 8.195], [9.375, 8.468, 9.929], [2.517, 10.396, 10.146], [6.803, 7.678, 8.267], [1.872, 5.429, 5.441], [10.202, 9.527, 8.899], [5.679, 7.827, 7.098], [1.493, 2.256, 10.505], [5.149, 3.364, 6.168], [10.038, 2.383, 5.774], [9.385, 9.998, 7.618], [8.171, 4.303, 7.596], [5.798, 0.552, 6.613], [4.355, 2.034, 10.271], [9.48, 3.697, 8.344], [8.848, 3.365, 5.234], [9.461, 1.895, 12.266], [4.233, 8.568, 6.903], [7.826, 8.073, 10.273], [9.312, 3.115, 9.837], [7.244, 10.468, 6.233], [8.555, 5.945, 5.464], [9.135, 7.288, 6.183], [3.05, 3.442, 12.188], [5.386, 2.389, 9.033], [8.223, 7.359, 7.542], [0.26, 7.228, 6.361], [1.817, 6.752, 6.396], [8.934, 8.699, 5.382], [10.305, 0.879, 13.243], [0.913, 1.331, 24.33], [4.932, 4.656, 20.62], [3.507, 3.082, 23.245], [9.828, 8.189, 20.471], [8.756, 6.581, 23.222], [4.191, 4.267, 18.724], [2.391, 4.83, 22.949], [3.888, 10.122, 21.194], [7.636, 4.832, 22.937], [5.287, 3.792, 17.058], [4.878, 3.086, 24.718], [7.32, 10.076, 24.755], [6.172, 1.33, 24.341], [3.823, 8.351, 18.94], [3.508, 6.583, 23.242], [7.626, 3.43, 19.458], [8.754, 10.081, 23.221], [2.064, 3.079, 24.766], [9.323, 10.215, 13.776], [0.903, 6.802, 21.016], [2.463, 5.957, 12.362], [6.173, 4.831, 24.338], [10.122, 3.081, 24.697], [0.917, 4.829, 24.332], [8.69, 1.618, 19.041], [3.661, 1.591, 18.874], [1.126, 8.88, 19.432], [4.917, 1.338, 22.759], [4.918, 8.332, 22.758], [7.321, 6.581, 24.753], [2.063, 6.582, 24.758], [6.139, 4.147, 15.111], [7.637, 8.331, 22.934], [10.165, 1.335, 22.74], [3.576, 3.1, 21.053], [0.864, 3.148, 20.634], [10.165, 8.335, 22.742], [6.74, 0.168, 16.687], [9.978, 7.061, 18.602], [6.174, 8.329, 24.337], [7.997, 6.538, 18.56], [7.321, 3.082, 24.755], [0.916, 8.332, 24.329], [6.711, 5.284, 19.865], [3.506, 10.084, 23.241], [4.877, 10.084, 24.713], [6.114, 2.888, 20.685], [2.062, 10.082, 24.762], [1.046, 10.178, 17.941], [8.922, 6.431, 21.124], [2.274, 3.106, 19.09], [9.354, 10.135, 21.042], [10.124, 6.582, 24.696], [4.877, 6.583, 24.718], [1.764, 3.388, 17.199], [4.721, 1.308, 20.578], [0.968, 1.228, 19.099], [2.296, 7.094, 19.614], [10.174, 6.677, 12.936], [10.43, 5.017, 20.627], [8.754, 3.082, 23.222], [4.623, 0.441, 17.435], [2.389, 1.334, 22.947], [10.165, 4.83, 22.744], [4.687, 8.875, 16.389], [2.392, 8.335, 22.948], [4.915, 4.836, 22.759], [2.673, 10.494, 16.955], [10.121, 10.087, 24.695], [7.636, 1.331, 22.943], [7.911, 8.244, 19.635], [10.079, 1.508, 20.609], [8.916, 8.215, 14.39], [4.408, 7.418, 17.314], [3.83, 6.439, 20.892], [5.674, 0.096, 19.229], [9.212, 4.673, 18.929], [0.593, 1.618, 14.432], [6.56, 2.484, 17.957], [7.323, 5.445, 15.456], [2.554, 6.852, 17.518], [8.872, 4.899, 15.006], [4.73, 5.882, 16.392], [2.31, 8.082, 13.374], [7.101, 4.908, 17.292], [1.201, 6.495, 13.765], [4.451, 2.128, 16.307], [8.62, 2.182, 16.16], [5.926, 7.231, 18.283], [0.622, 5.39, 16.992], [8.184, 1.012, 17.276], [7.982, 7.026, 16.418], [8.872, 3.123, 21.099], [2.588, 2.438, 14.684], [1.575, 5.141, 19.261], [9.615, 10.311, 17.204], [5.648, 8.52, 20.425], [0.576, 7.364, 15.272]]}, "structure_after_r2SCAN": {"cell_angstrom": [10.5, 10.5, 30.0], "elements": "O O O O O Si Si O O O O O O O Si O O Si O O O Si Si Si Si O O Si O O O Si O Si O O O O O O O Si O O O Si O Si O O Si Si O O Si O Si O O Si Si O O O Si O Si O O Si O Si Hf Hf Hf Hf Hf O O O O Hf O O Hf O Hf Hf Hf O O O O Hf O Hf O O O O O O O O O O O O O O O Hf Hf O Hf O Hf O O O Hf O Hf O O O O Hf O Hf O Hf Hf Hf O O O O O O O O O Hf La Mo O O O O O Mo O O O O O Mo O O O La Mo O O La O O La O", "tags": "11101111001111100001111010001011000001101101100001000001001011000110000121212121212221212211122211122221221121121221221211112211111121221221221111111111111111111111111111", "positions_angstrom": [[3.839, 0.969, 12.617], [2.681, 7.956, 10.556], [2.198, 4.731, 10.012], [6.349, 4.383, 5.716], [6.933, 9.022, 9.234], [3.11, 7.604, 12.072], [1.726, 3.704, 11.17], [4.735, 7.558, 12.3], [3.03, 7.819, 6.068], [0.044, 4.913, 8.446], [10.391, 0.305, 9.855], [8.03, 4.096, 11.844], [7.322, 7.823, 11.804], [5.866, 5.377, 11.452], [1.206, 0.783, 10.631], [4.617, 9.996, 6.237], [5.6, 1.878, 5.722], [1.66, 4.864, 8.503], [2.139, 3.711, 7.47], [1.168, 5.471, 14.457], [6.787, 6.37, 13.747], [6.521, 3.895, 11.28], [2.503, 9.028, 9.374], [7.954, 4.515, 5.98], [6.128, 6.735, 12.267], [3.749, 8.804, 8.417], [10.024, 2.492, 7.402], [2.183, 3.877, 5.85], [6.529, 3.213, 9.8], [4.959, 3.397, 7.796], [0.947, 0.532, 12.216], [9.382, 3.277, 11.452], [3.728, 3.622, 5.42], [8.817, 10.15, 6.116], [9.662, 0.844, 5.385], [1.021, 2.878, 5.254], [1.15, 9.013, 8.415], [5.604, 2.904, 12.169], [7.109, 6.702, 9.56], [2.187, 6.271, 7.908], [0.276, 4.061, 11.837], [4.178, 2.244, 11.756], [5.723, 0.973, 8.195], [9.376, 8.449, 9.905], [2.482, 10.472, 10.089], [6.803, 7.678, 8.267], [1.872, 5.429, 5.441], [10.202, 9.527, 8.899], [5.679, 7.827, 7.098], [1.419, 2.336, 10.346], [5.149, 3.364, 6.168], [10.038, 2.383, 5.774], [9.385, 9.998, 7.618], [8.171, 4.303, 7.596], [5.798, 0.552, 6.613], [4.238, 2.111, 10.115], [9.48, 3.697, 8.344], [8.848, 3.365, 5.234], [9.303, 1.894, 12.268], [4.233, 8.568, 6.903], [7.828, 8.069, 10.263], [9.273, 3.12, 9.833], [7.244, 10.468, 6.233], [8.555, 5.945, 5.464], [9.135, 7.288, 6.183], [2.945, 3.317, 12.173], [5.373, 2.378, 8.987], [8.223, 7.359, 7.542], [0.26, 7.228, 6.361], [1.817, 6.752, 6.396], [8.934, 8.699, 5.382], [10.023, 0.657, 13.046], [0.767, 0.851, 23.642], [4.736, 4.176, 19.926], [3.362, 2.602, 22.558], [9.732, 7.743, 19.826], [8.61, 6.101, 22.534], [4.082, 3.683, 18.029], [2.245, 4.35, 22.262], [3.739, 9.622, 20.52], [7.49, 4.352, 22.25], [5.143, 3.256, 16.341], [4.732, 2.606, 24.031], [7.174, 9.596, 24.068], [6.026, 0.85, 23.654], [3.682, 8.056, 18.144], [3.362, 6.103, 22.555], [7.466, 2.939, 18.838], [8.608, 9.601, 22.533], [1.919, 2.599, 24.079], [9.068, 9.895, 12.939], [0.835, 6.377, 20.369], [2.365, 6.231, 12.458], [6.027, 4.351, 23.651], [9.977, 2.601, 24.009], [0.771, 4.349, 23.644], [8.51, 1.146, 18.352], [3.417, 0.968, 18.27], [0.901, 8.426, 18.608], [4.772, 0.858, 22.072], [4.772, 7.852, 22.071], [7.176, 6.101, 24.065], [1.917, 6.102, 24.071], [6.231, 3.672, 14.576], [7.491, 7.851, 22.247], [10.019, 0.855, 22.053], [3.412, 2.617, 20.377], [0.702, 2.628, 19.891], [10.02, 7.855, 22.054], [6.432, -0.439, 16.029], [9.917, 6.434, 18.132], [6.028, 7.849, 23.649], [7.868, 6.006, 18.087], [7.175, 2.602, 24.067], [0.771, 7.852, 23.642], [6.542, 4.814, 19.309], [3.36, 9.604, 22.554], [4.731, 9.604, 24.026], [5.935, 2.41, 20.008], [1.916, 9.602, 24.075], [0.72, 9.601, 17.009], [8.796, 5.944, 20.441], [2.11, 2.548, 18.378], [9.216, 9.662, 20.37], [9.978, 6.102, 24.009], [4.731, 6.103, 24.031], [1.63, 2.889, 16.52], [4.552, 0.833, 19.925], [0.692, 0.652, 18.239], [2.16, 6.699, 18.904], [10.04, 7.118, 12.892], [10.355, 4.577, 19.952], [8.608, 2.602, 22.534], [4.37, -0.292, 16.913], [2.244, 0.854, 22.259], [10.019, 4.35, 22.056], [4.475, 8.272, 15.591], [2.246, 7.855, 22.261], [4.77, 4.356, 22.071], [2.469, 10.012, 16.184], [9.975, 9.607, 24.008], [7.49, 0.851, 22.256], [7.798, 7.775, 19.001], [9.932, 1.003, 19.856], [8.498, 8.352, 14.321], [4.268, 6.849, 16.588], [3.728, 6.024, 20.139], [5.575, -0.363, 18.619], [9.069, 4.144, 18.324], [0.101, 0.881, 14.504], [6.465, 1.989, 17.283], [7.409, 4.95, 14.972], [2.448, 6.329, 16.89], [8.924, 4.251, 14.643], [4.544, 5.31, 15.703], [2.31, 8.518, 13.196], [6.906, 4.43, 16.794], [1.053, 7.074, 13.757], [4.37, 1.481, 15.815], [8.27, 1.519, 15.369], [5.772, 6.742, 17.595], [0.331, 4.832, 16.482], [7.777, 0.567, 16.651], [8.152, 6.405, 16.011], [8.713, 2.587, 20.43], [2.384, 1.197, 14.359], [1.513, 4.652, 18.647], [9.14, 9.745, 16.583], [5.48, 8.03, 19.75], [0.457, 8.057, 15.23]]}, "run_times": ["melt and quench of 2 cells with the learned potential PET-MAD, 64 runs (170 atoms): 2,538 to 6,444 s each on 4 vCPUs (AMD EPYC, Intel Xeon).", "r²SCAN relaxation, 128 runs (170 atoms): 143 to 1,009 s each on 16 vCPUs (AMD EPYC, Intel Xeon).", "HSE06 single point, 4 runs (170 atoms): 505 to 1,265 s each on 16 vCPUs (AMD EPYC, Intel Xeon)."]}